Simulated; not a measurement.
{"material": "amorphous Si₄₆Al₂₉Sr₂₅ oxide", "family": "silicate glasses and oxynitrides", "design": {"base": "Si", "second": "Al", "second_percent": 29, "third": "Sr", "third_percent": 25, "fourth": null, "fourth_percent": 0, "nitrogen": 0}, "nominal_atomic_percent": {"Al": 11.13, "O": 61.61, "Si": 17.66, "Sr": 9.6}, "method": "One cell of this glass, which learned potentials quenched from the melt and DFT then relaxed. One cell's values scatter about the glass's. Springs kept the hot anions from pairing. So fast a quench leaves more disorder than a real glass has, and the composition may really crystallise or unmix. VASP then calculated the cells in r²SCAN+rVV10 at one k-point, without spin. A cell counts as relaxed if no force is over 0.15 eV/Å. A learned potential proposes how the ions follow a strain or a field, and directions in which it slides are pinned. That can leave one cell's modulus a fifth too high. The moduli are Voigt's averages, an upper bound. Neighbours are counted within 1.32 times the cation's usual distance to its three nearest anions, and their means are over the cations. The mean bond length averages each kind of bond's median. The formation energy is from the elements' crystals and molecules, whose runs had their own cutoff and k-meshes, with no correction. The electrons' responses are plain r²SCAN's. The spectrum is of independent electrons on a finer mesh, with the empty bands raised by HSE06's shift. Tauc's line is fitted where α is 30,000 to 200,000 per cm, and no gap is given where it ends well below the cells' lowest transitions. The index is at 633 nm, from ε∞ in a finite field, with that spectrum's dispersion.", "check_against_measurements": {"summary": "Against measurements on dense films and bulk glasses of oxides and oxynitrides, this method's mean error, and its root-mean-square error in a change, were: density 1% low and 5% (45 cases); Young's modulus 18% low and 21% (29 cases); index 1% high and 3% (34 cases); dielectric constant κ 3% low and 37% (76 cases); Tauc gap 13% low and 23% (31 cases, and 1 with no value). Over amorphous materials of all sorts, they were 1% high and 2% for 50 bond lengths, and 1% high and 13% for 53 coordination numbers. No formation energy or thermal conductivity was compared.", "properties": {"density": {"bar": "met", "least_change_taken_as_resolved": "12%"}, "Young's modulus": {"bar": "missed, with an error in a change of 21% (23% among films), against a bar of 11% and 64% for predicting no change", "least_change_taken_as_resolved": "26%"}, "refractive index": {"bar": "missed, with an error in a change of 4.1% among films, against a bar of 3.5% and 19% for predicting no change", "least_change_taken_as_resolved": "7%"}, "dielectric constant κ": {"bar": "missed, with an error in a change of 37% (45% among films), against a bar of 15% and 90% for predicting no change", "least_change_taken_as_resolved": "57%"}, "Tauc gap": {"bar": "missed, with an error in a change of 23%, against a bar of 9% and 39% for predicting no change", "least_change_taken_as_resolved": "26%"}, "mean bond length": {"bar": "missed, with an error in a change of 2.7% among films, against a bar of 2% and 22% for predicting no change", "least_change_taken_as_resolved": "4%"}, "mean coordination number": {"bar": "missed, with an error in a change of 13% (15% among films), against a bar of 10% and 69% for predicting no change", "least_change_taken_as_resolved": "17%"}}}, "atoms_in_the_cell": {"Al": 12, "O": 64, "Si": 18, "Sr": 10}, "density_g_per_cm3": 3.139, "youngs_modulus_gpa": 68.092, "mean_coordination": 4.7, "mean_bond_length_angstrom": 2.008, "formation_energy_ev_per_atom": -3.181, "static_dielectric_constant": 7.596, "refractive_index": 1.598, "tauc_gap_ev": 6.278, "bulk_modulus_gpa": 66.416, "shear_modulus_gpa": 25.615, "electronic_dielectric_constant": 2.517, "hse06_gap_between_levels_at_gamma_ev": 5.554, "failures": [], "structure_from_the_learned_potential": {"cubic_cell_side_angstrom": 11.327, "positions_angstrom": {"Al": [[2.576, 2.01, 0.383], [1.614, 9.504, 3.911], [10.525, 2.047, 3.873], [1.357, 7.427, 11.213], [1.897, 4.1, 9.514], [0.975, 4.678, 0.804], [1.73, 5.953, 7.238], [6.591, 7.159, 1.966], [10.692, 4.88, 4.945], [7.751, 10.585, 6.45], [0.962, 10.821, 8.378], [6.746, 4.394, 8.792]], "O": [[6.772, 10.285, 4.962], [1.096, 6.455, 1.441], [0.018, 10.077, 4.265], [5.969, 4.141, 10.433], [0.246, 3.567, 9.357], [1.026, 11.195, 6.685], [1.631, 0.449, 0.596], [2.832, 2.72, 10.105], [0.341, 5.144, 3.45], [7.919, 6.305, 2.769], [1.878, 3.317, 1.374], [9.518, 2.527, 8.087], [1.068, 7.819, 3.768], [11.216, 9.553, 8.928], [10.031, 2.375, 2.222], [4.689, 8.706, 6.917], [9.834, 3.397, 4.73], [1.836, 5.417, 10.745], [0.768, 1.647, 4.528], [5.702, 2.947, 5.766], [9.526, 6.222, 4.966], [2.458, 10.32, 9.149], [8.142, 3.815, 0.724], [8.184, 0.6, 9.169], [6.629, 7.13, 0.27], [0.562, 5.364, 6.081], [6.899, 2.727, 8.348], [4.591, 5.156, 4.903], [6.94, 9.674, 7.706], [5.777, 5.048, 7.399], [6.86, 1.712, 11.171], [2.635, 4.729, 8.08], [4.925, 9.459, 9.398], [9.478, 0.671, 4.196], [7.168, 5.109, 5.116], [3.644, 10.03, 0.226], [4.906, 0.03, 7.367], [5.115, 6.303, 2.421], [4.027, 2.248, 3.429], [9.608, 7.675, 8.155], [8.863, 9.52, 3.486], [2.76, 9.543, 5.255], [7.44, 7.737, 4.909], [2.696, 7.058, 6.286], [6.503, 8.811, 2.653], [6.083, 0.883, 2.709], [9.529, 1.89, 11.064], [5.741, 3.327, 1.638], [9.337, 9.981, 5.963], [0.843, 7.203, 8.136], [2.786, 5.896, 3.328], [2.839, 1.755, 6.042], [7.859, 0.987, 6.609], [4.154, 1.38, 0.913], [0.14, 0.883, 9.123], [2.552, 10.283, 2.669], [0.515, 2.419, 7.015], [11.041, 7.468, 10.506], [10.594, 4.369, 0.552], [4.436, 7.75, 4.486], [7.928, 5.548, 9.048], [8.354, 10.881, 0.216], [1.227, 9.153, 0.659], [2.92, 7.86, 10.363]], "Si": [[1.285, 1.342, 6.073], [5.784, 4.523, 5.847], [11.097, 2.34, 8.458], [10.969, 7.934, 8.933], [8.039, 6.285, 4.366], [5.321, 9.912, 7.849], [4.959, 1.942, 2.199], [6.646, 3.271, 0.301], [3.591, 8.264, 5.808], [8.119, 1.747, 8.006], [4.286, 6.309, 3.792], [2.261, 10.352, 1.086], [1.257, 6.411, 3.069], [8.23, 0.917, 10.752], [7.354, 9.131, 3.987], [3.409, 9.392, 10.032], [9.813, 10.457, 4.46], [9.654, 3.1, 0.861]], "Sr": [[2.412, 3.569, 4.272], [7.552, 2.257, 4.368], [6.024, 10.545, 0.9], [8.874, 6.177, 11.026], [10.987, 7.971, 5.994], [4.254, 2.323, 7.954], [7.402, 7.241, 7.531], [4.408, 0.268, 4.873], [10.782, 10.719, 11.127], [4.483, 5.987, 11.19]]}}, "structure_relaxed_by_dft": {"cubic_cell_side_angstrom": 11.303, "positions_angstrom": {"Al": [[2.529, 1.959, 0.314], [1.632, 9.475, 3.835], [10.53, 2.071, 3.897], [1.371, 7.359, 11.164], [1.961, 4.061, 9.447], [0.925, 4.643, 0.688], [1.746, 5.977, 7.251], [6.572, 7.178, 1.932], [10.651, 4.898, 4.993], [7.763, 10.55, 6.413], [0.943, 10.77, 8.402], [6.776, 4.403, 8.777]], "O": [[6.775, 10.303, 4.92], [1.104, 6.368, 1.411], [0.028, 10.046, 4.15], [5.945, 4.145, 10.378], [0.299, 3.547, 9.369], [0.922, 11.105, 6.694], [1.607, 0.397, 0.529], [2.887, 2.666, 10.018], [0.344, 5.125, 3.516], [7.95, 6.36, 2.706], [1.77, 3.255, 1.212], [9.518, 2.512, 8.126], [1.123, 7.785, 3.696], [11.175, 9.532, 9.008], [9.971, 2.433, 2.272], [4.681, 8.68, 6.844], [9.831, 3.392, 4.797], [1.847, 5.401, 10.653], [0.789, 1.637, 4.556], [5.665, 2.955, 5.745], [9.5, 6.252, 4.966], [2.469, 10.238, 9.081], [8.046, 3.808, 0.795], [8.144, 0.588, 9.193], [6.568, 7.091, 0.24], [0.538, 5.376, 6.143], [6.911, 2.733, 8.327], [4.596, 5.212, 4.945], [6.969, 9.596, 7.647], [5.87, 5.078, 7.361], [6.783, 1.716, 11.177], [2.662, 4.693, 7.99], [4.94, 9.389, 9.331], [9.484, 0.673, 4.163], [7.171, 5.076, 5.012], [3.654, 10.001, 0.175], [4.981, 0.007, 7.323], [5.149, 6.274, 2.432], [3.849, 2.38, 3.443], [9.684, 7.648, 8.047], [8.836, 9.5, 3.429], [2.716, 9.553, 5.229], [7.378, 7.724, 4.857], [2.661, 7.052, 6.219], [6.459, 8.826, 2.614], [5.972, 1.037, 2.789], [9.457, 1.905, 11.086], [5.569, 3.409, 1.58], [9.339, 9.935, 5.901], [0.945, 7.251, 8.168], [2.801, 5.814, 3.298], [2.831, 1.644, 6.132], [7.892, 0.971, 6.613], [4.078, 1.364, 0.963], [0.152, 0.868, 9.152], [2.596, 10.257, 2.617], [0.533, 2.387, 7.029], [11.011, 7.392, 10.486], [10.497, 4.396, 0.546], [4.364, 7.775, 4.4], [7.986, 5.525, 9.068], [8.279, 10.872, 0.289], [1.24, 9.08, 0.645], [2.947, 7.802, 10.349]], "Si": [[1.262, 1.267, 6.097], [5.809, 4.534, 5.823], [11.096, 2.323, 8.479], [10.978, 7.908, 8.928], [8.033, 6.295, 4.31], [5.353, 9.845, 7.794], [4.812, 2.054, 2.239], [6.563, 3.284, 0.307], [3.56, 8.267, 5.751], [8.124, 1.729, 8.018], [4.278, 6.297, 3.771], [2.268, 10.298, 1.035], [1.273, 6.344, 3.039], [8.166, 0.92, 10.776], [7.324, 9.126, 3.946], [3.431, 9.322, 9.972], [9.803, 10.426, 4.399], [9.575, 3.124, 0.898]], "Sr": [[2.431, 3.672, 4.674], [7.553, 2.245, 4.377], [5.924, 10.649, 0.979], [8.835, 6.194, 11.083], [11.064, 7.998, 5.964], [4.328, 2.232, 7.977], [7.502, 7.185, 7.483], [4.395, 0.324, 4.846], [10.718, 10.691, 11.156], [4.448, 5.913, 11.259]]}}, "run_times": ["melt and quench on the learned potential PET-MAD-S 1.6 (with VASP's single points, to correct its pressure), 6 runs (99 to 104 atoms): 6,743 to 7,274 s each on 4 vCPUs (AMD EPYC).", "r²SCAN+rVV10 relaxation in VASP, 6 runs (99 to 104 atoms): 337 to 1,379 s each on 16 vCPUs (AMD EPYC, Intel Xeon).", "r²SCAN response to a field in VASP, 4 runs (99 to 104 atoms): 1,061 to 1,781 s each on 16 vCPUs (AMD EPYC).", "r²SCAN+rVV10 force constants in VASP, 4 runs (99 to 104 atoms): 447 to 743 s each on 16 vCPUs (AMD EPYC, Intel Xeon).", "r²SCAN+rVV10 elastic constants in VASP, 6 runs (99 to 104 atoms): 1,083 to 1,846 s each on 16 vCPUs (AMD EPYC, Intel Xeon).", "HSE06 levels in VASP, 4 runs (99 to 104 atoms): 148 to 315 s each on 16 vCPUs (AMD EPYC, Intel Xeon).", "r²SCAN optical spectrum in VASP, 4 runs (99 to 104 atoms): 494 to 805 s each on 16 vCPUs (AMD EPYC, Intel Xeon)."]}